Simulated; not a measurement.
{"formula": "AgTaO(SeO3)2", "space_group": "Cmcm", "property": "surface energy and band edges", "of": {"face": "(1 1 0)", "termination": "O, with half a plane of Ag at 0.66 Å, Se at 0.81 Å and 3 O at 1.88 Å beneath it as cut"}, "method": {"name": "r²SCAN+rVV10 on a slab, with HSE06 for the band edges that are marked so", "program": "dft", "known_error": "In our tests on ten faces, ionisation energies were on average 0.4 eV off in HSE06 and 0.8 in r²SCAN, and up to 1.1 and 1.7 too low (MgO), and seven faces' affinities 0.3 and 0.4 eV off on average, and up to 0.9 and 1.2; the surface energy is untested."}, "notes": ["Layers, chains or molecules can stay where the learned potential left them, with forces under the limit, so the outer atoms' moves are unsure.", "The cut isn't flat, but goes round some atoms.", "The cut breaks 8.3 Ag–O (2.42 Å) bonds per nm², besides 8.3 Ag–O (2.96 Å) contacts, for the two new faces together.", "The slab is bare and stoichiometric. A learned potential (PET-OMat) chose its cut and starting positions, from which r²SCAN+rVV10 relaxed it, with its middle held. A reconstruction may have been missed.", "The remaining notes are on the crystal's structure and ground state.", "r²SCAN+rVV10 puts Cu's and Ag's filled d levels too high, so such a compound's gap is typically 0.8 to 1.5 eV too narrow, and can close.", "With spin–orbit coupling a gap in r²SCAN+rVV10 is usually too narrow, so it needn't be nearer the real one than the gap without."], "caution": "Some of these results are doubtful; see the notes after them.", "values": {"surface_energy_J_per_m2": 0.5, "ionisation_energy_eV": 6.12, "electron_affinity_eV": 3.61, "ionisation_energy_hse06_eV": 6.96, "electron_affinity_hse06_eV": 3.27, "gap_at_face_eV": 2.51, "tensile_surface_stress_averaged_over_directions_N_per_m": -0.2, "outer_atoms_move_out_from_slab_middle_A": {"O": 0.33}}, "structure": {"cell": {"a": 10.675, "b": 7.766, "c": 7.28}, "sites": [["Ag", "4a", 0, 0, 0], ["Ta", "4b", 0, 0.5, 0], ["Se", "8g", 0.2128, 0.2368, 0.25], ["O", "4c", 0, 0.5838, 0.25], ["O", "8g", 0.1469, 0.0425, 0.25], ["O", "16h", 0.1317, 0.3291, 0.0656]], "relaxed_in": "r²SCAN+rVV10", "starting_structure": "a measured one from the Crystallography Open Database", "slab": {"atoms": 66, "thickness_A": 18.8, "surface_cell": {"a": 6.6, "b": 7.28, "gamma": 90.0}}}, "ground_state": {"method": "r²SCAN+rVV10", "program": "dft", "energy_above_hull_meV_per_atom": 0, "magnetic_order": "none"}, "notes_on_the_results": {"notes": ["Relaxing moves Ag atoms by up to 1.8 Å, so the values are of a face that has rearranged, and may no longer end as it was cut.", "The values leave out spin–orbit coupling, which takes the crystal's gap from 2.51 to 2.40 eV, and can move both band edges."]}, "run_times": {"this_property": ["The learned potential PET-OMat, first guess at the structure, which DFT may not use (22 atoms): 9 s on 4 vCPUs (Intel Xeon).", "The learned potential PET-OMat, screening and relaxations of candidate slabs, 4 runs: from 4.7 min (at most 128 atoms, 1 face) to 15 min (at most 128 atoms, 12 faces) on 16 vCPUs (AMD EPYC), summing to 32 min.", "r²SCAN+rVV10 relaxation in a fixed cell, 6 runs (cell with vacuum): from 20 s (44 atoms, 9 k-points, 6 steps) to 2.8 min (132 atoms, 6 k-points, 7 steps) on 16 vCPUs (AMD EPYC), summing to 6.6 min.", "r²SCAN+rVV10 single point, 7 runs (cell with vacuum): from 11 s (44 atoms, 9 k-points) to 61 s (132 atoms, 6 k-points) on 16 vCPUs (AMD EPYC), summing to 3.5 min.", "r²SCAN+rVV10 single point, 5 runs: from 16 s (22 atoms, 48 k-points) to 37 s (44 atoms, 4 k-points, cell with vacuum) on 4 vCPUs (AMD EPYC), summing to 2.0 min.", "r²SCAN+rVV10 single point with band energies, 3 runs (cell with vacuum): from 36 s (66 atoms, 9 k-points, bands at 16 k-points) to 3.5 min (132 atoms, 6 k-points, bands at 14 k-points) on 16 vCPUs (AMD EPYC), summing to 5.1 min.", "r²SCAN+rVV10 single point with band energies, 2 runs (22 atoms, bands at 1 k-point): 13 s (36 k-points) and 14 s (48 k-points) on 4 vCPUs (AMD EPYC).", "HSE06 single point (22 atoms, 48 k-points): 31 s on 16 vCPUs (AMD EPYC).", "HSE06 single point, 3 runs (cell with vacuum): from 44 s (44 atoms, 4 k-points) to 1.8 min (88 atoms, 2 k-points) on 16 vCPUs (AMD EPYC), summing to 3.4 min.", "Together these used 14 vCPU-hours.", "These runs were for 3 cuts of its faces together."]}}